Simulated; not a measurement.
{"formula": "Mn3Cr2Ti(PO4)6", "space_group": "P1", "property": "relaxed structure and formation energy", "method": {"name": "r²SCAN+U (U = 1.7 eV on Mn, 1 eV on Cr and 1.4 eV on Ti)", "program": "dft", "known_error": "On oxides and halides with a U in our tests, it missed measured formation enthalpies by 0.03 eV per atom and volumes by 1% on average. Its competing phases and elements may have used any of our builds. Put on one zero, their energies agreed within 0.13 meV per atom in nine of ten, but about one magnetic run in fifty ended in another state."}, "notes": ["A learned potential took the relaxation's first steps, and DFT finished it. No distortion of lower symmetry was looked for, except any that an order of spins or orbitals brings, so the crystal may be unstable against one.", "The hull is built from a list of measured and predicted phases of these elements, in the same method. Most of those were relaxed by a learned potential and then loosely by DFT, which in a few left the potential's cell as it was.", "The energies of the metals with a U, and of O₂, F₂ and Cl₂, each have a shift that is fitted to measured formation enthalpies.", "A label such as Mn1 counts that element's sites, in the structure's order.", "The formation energy is relative to Mn's fitted energy, Cr's fitted energy, Ti's fitted energy, black P (measured enthalpies usually start from red P or else from white P, which lies higher) and O₂'s fitted energy.", "In our tests on oxides, the gap in r²SCAN with a U missed measured ones by 0.5 eV on average, and was about as often too wide as too narrow.", "r²SCAN+U can choose the wrong magnetic order, or give one to a crystal that really has none.", "With a U, an order of the d orbitals can distort a crystal far more than it really does."], "caution": "Some of these results are doubtful; see the notes after them.", "structure": {"cell": {"a": 8.261, "b": 8.263, "c": 8.389, "alpha": 62.34, "beta": 62.18, "gamma": 62.42}, "sites": [["Mn", "1a", 0, 0, 0], ["Mn", "1a", 0.2067, 0.2034, 0.2058], ["Mn", "1a", 0.7016, 0.7142, 0.7076], ["Cr", "1a", 0.3495, 0.3555, 0.352], ["Cr", "1a", 0.852, 0.8526, 0.8514], ["Ti", "1a", 0.501, 0.4996, 0.498], ["P", "1a", 0.0972, 0.7978, 0.4039], ["P", "1a", 0.3035, 0.5988, 0.9029], ["P", "1a", 0.4017, 0.0998, 0.7896], ["P", "1a", 0.5982, 0.9086, 0.2976], ["P", "1a", 0.8027, 0.4043, 0.102], ["P", "1a", 0.8998, 0.3112, 0.6035], ["O", "1a", 0.0316, 0.8171, 0.2566], ["O", "1a", 0.1038, 0.2983, 0.4565], ["O", "1a", 0.1038, 0.7472, 0.901], ["O", "1a", 0.1685, 0.9585, 0.3577], ["O", "1a", 0.2565, 0.0301, 0.8055], ["O", "1a", 0.2582, 0.5931, 0.4289], ["O", "1a", 0.282, 0.4448, 0.1052], ["O", "1a", 0.3553, 0.1704, 0.9458], ["O", "1a", 0.3719, 0.5161, 0.7429], ["O", "1a", 0.4309, 0.2586, 0.5861], ["O", "1a", 0.4356, 0.1107, 0.2799], ["O", "1a", 0.4584, 0.6696, 0.8713], ["O", "1a", 0.5146, 0.7466, 0.3653], ["O", "1a", 0.5962, 0.4275, 0.2593], ["O", "1a", 0.6083, 0.9429, 0.7798], ["O", "1a", 0.6676, 0.8825, 0.446], ["O", "1a", 0.7429, 0.9094, 0.0981], ["O", "1a", 0.7471, 0.3739, 0.5114], ["O", "1a", 0.7937, 0.6093, 0.9581], ["O", "1a", 0.8248, 0.2603, 0.0282], ["O", "1a", 0.8467, 0.4693, 0.6798], ["O", "1a", 0.8971, 0.1109, 0.7469], ["O", "1a", 0.9453, 0.7843, 0.6082], ["O", "1a", 0.9621, 0.3452, 0.1804]], "relaxed_in": "r²SCAN+U (U = 1.7 eV on Mn, 1 eV on Cr and 1.4 eV on Ti)", "before_relaxation": {"source": "a calculated one from the Materials Project", "space_group": "R3", "cell": {"a": 8.677, "c": 20.447}, "sites": [["Mn", "3a", 0, 0, 0], ["Mn", "3a", 0, 0, 0.2074], ["Mn", "3a", 0, 0, 0.499], ["Cr", "3a", 0, 0, 0.3547], ["Cr", "3a", 0, 0, 0.8532], ["Ti", "3a", 0, 0, 0.7064], ["P", "9b", 0.0001, 0.2999, 0.6031], ["P", "9b", 0.0006, 0.6997, 0.1037], ["O", "9b", 0.0056, 0.8348, 0.7788], ["O", "9b", 0.0078, 0.7939, 0.166], ["O", "9b", 0.0137, 0.1829, 0.2857], ["O", "9b", 0.019, 0.1984, 0.6628], ["O", "9b", 0.1328, 0.4567, 0.208], ["O", "9b", 0.1353, 0.6769, 0.7081], ["O", "9b", 0.1633, 0.6703, 0.0916], ["O", "9b", 0.1667, 0.4918, 0.5932]]}}, "values": {"formation_energy_eV_per_atom": -2.418, "energy_above_hull_meV_per_atom": 89, "band_gap_eV": 0.13, "gap_is_direct": false, "least_direct_gap_eV": 0.17, "density_g_per_cm3": 3.46, "volume_Å3_per_atom": 11.83, "magnetic_order": "ferrimagnetic", "kind_of_order_is_decided_in_this_method": false, "net_moment_μB_per_formula_unit": 7.0, "dimensions_of_bonding": 3, "is_polar": true, "nearest_neighbours_Å": {"P–O": 1.49, "Ti–O": 1.84, "Mn–O": 1.87, "Cr–O": 1.97}, "neighbours": {"Mn1": "6 O at 2.01 to 2.29 Å [MnO₆ octahedron, uneven bonds, angles 71 to 111°]", "Mn2 and Mn3": "6 O at 1.87 to 2.24 Å [MnO₆ octahedron, uneven bonds, angles 74 to 106°]", "Cr1": "6 O at 1.99 to 2.10 Å", "Cr2": "6 O at 1.97 to 2.07 Å [CrO₆ octahedron, angles 74 to 103°]", "Ti": "6 O at 1.84 to 2.05 Å [TiO₆ octahedron, uneven bonds, angles 74 to 100°]", "P1, P2, P3, P4, P5 and P6": "4 O at 1.49 to 1.59 Å", "O1, O4, O5, O8, O12, O16, O20, O21 and O24": "1 P at 1.49 to 1.52 Å and 1 Mn at 1.87 to 2.05 Å (P–O–Mn 134 to 154°)", "O2, O3, O7, O17, O19 and O22": "1 P at 1.53 to 1.57 Å, 1 Cr at 1.97 to 2.10 Å and 1 Mn at 2.04 to 2.29 Å", "O6, O10 and O14": "1 P at 1.59 Å, 1 Ti at 2.04 to 2.05 Å and 1 Cr at 2.05 to 2.08 Å", "O9, O13 and O18": "1 P at 1.54 to 1.55 Å and 1 Ti at 1.84 to 1.86 Å (P–O–Ti 151 to 156°)", "O11, O15 and O23": "1 P at 1.57 to 1.59 Å, 1 Mn at 1.95 to 2.04 Å and 1 Cr at 2.07 to 2.09 Å"}, "shortest_distances_of_other_pairs_Å": {"Mn–Cr": 2.88, "Cr–Ti": 2.94}, "lowest_mixture_of_other_formulas": [{"formula": "MnCrTi(PO4)3", "space_group": "R3c", "share_of_atoms": 0.5, "formation_energy_eV_per_atom": -2.629, "structure_is_from": "the Materials Project"}, {"formula": "MnPO4", "space_group": "P2_1/c", "share_of_atoms": 0.333, "formation_energy_eV_per_atom": -2.34, "structure_is_by_analogy": true}, {"formula": "CrPO4", "space_group": "Imma", "share_of_atoms": 0.167, "formation_energy_eV_per_atom": -2.47, "structure_is_from": "the Materials Project"}], "energy_above_that_mixture_meV_per_atom": 89}, "notes_on_the_results": {"notes": ["The crystal's relaxation began in space group R3 with 36 atoms in the primitive cell, and didn't keep that symmetry.", "Through its 6 O, each Mn shares a face with 1 Cr, and corners with 6 P. Through its 6 O, Cr1 shares faces with 1 Mn and 1 Ti, and corners with 6 P. Through its 6 O, Cr2 shares faces with 2 Mn, and corners with 6 P. Through its 6 O, Ti shares a face with 1 Cr, and corners with 6 P. Through its 4 O, each P shares corners with 3 Mn, 2 Cr and 1 Ti.", "No other structure of this formula was found to lie lower.", "The magnetic order is undecided, since the lowest states are too close to rank with confidence.", "The gap depends on the order: in r²SCAN+U and on the same k-points, another state, with opposed spins and no net moment, has a gap that is 0.08 eV wider.", "Occupations of the d shells' natural orbitals, out of 1 for each spin, with U = 1 eV on Cr and 1.7 eV on Mn and 1.4 eV on Ti: Mn2, majority 0.99 × 3, 0.98, 0.42 and minority 0.21, 0.14, 0.09, 0.07, 0.06; Mn1, majority 1.00 × 2, 0.99 × 2, 0.97 and minority 0.09, 0.08, 0.03 × 3; Mn3, majority 0.99 × 3, 0.98, 0.43 and minority 0.21, 0.14, 0.08, 0.07, 0.05; Cr2, majority 0.98, 0.97 × 2, 0.27, 0.26 and minority 0.21, 0.20, 0.09, 0.08 × 2. Other sites are left out.", "The electrons with a U may settle in several states, and this is the lowest that a search found in this cell. The orbitals with a U have less symmetry than the starting structure, and the atoms were free to follow.", "The band gap is indirect, from the zone-boundary point k = (0, 0.5, 0) to the zone-boundary point k = (0.5, 0.5, 0). Both edges of the gap belong to the majority spin. The least direct gap within one spin lies at the zone-boundary point k = (0.5, 0.5, 0). Here k is in the reciprocal axes of the conventional cell."]}, "run_times": {"relaxation_and_ground_state": ["The learned potential PET-OMat, first guess at the structure, which DFT may not use (36 atoms): 11 s on 4 vCPUs (AMD EPYC).", "r²SCAN+U single point (36 atoms, 3×3×3 k-mesh, spin-polarised): 39 s on 16 vCPUs (AMD EPYC).", "r²SCAN+U search for the lowest filling of the orbitals, 3 runs (36 atoms, spin-polarised, light settings): from 61 s (8 k-points) to 16 min (9 k-points) on 4 vCPUs (AMD EPYC), summing to 20 min.", "r²SCAN+U single point, 59 runs (spin-polarised): from 22 s (36 atoms, 3×3×3 k-mesh, light settings) to 7.8 min (72 atoms, 108 k-points) on 16 vCPUs (AMD EPYC), summing to 71 min.", "r²SCAN+U relaxation, 10 runs (spin-polarised): from 2.1 min (72 atoms, 24 k-points, 7 steps) to 6.0 min (36 atoms, 48 k-points, 23 steps) on 16 vCPUs (AMD EPYC), summing to 42 min.", "r²SCAN+U single point with band energies, 3 runs (36 atoms, 6×6×6 k-mesh, spin-polarised): from 1.9 min (bands at 15 k-points) to 5.6 min (bands at 228 k-points) on 16 vCPUs (AMD EPYC), summing to 11 min.", "Together these used 35 vCPU-hours."]}}